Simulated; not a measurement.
{"formula": "Ba2CeTaO6", "space_group": "C2/m", "property": "magnetic ordering temperature, exchange couplings and magnons", "method": {"name": "r²SCAN+U (U = 1 eV on Ce) fit to collinear orders' energies, with a classical Monte Carlo", "program": "The DFT code and UppASD 6.0.2", "known_error": "Our tests had too few crystals with such spins to give its error."}, "notes": ["These values belong to the calculated collinear order, which may well not be the real one, and another order would have others.", "The couplings are from the energies of collinear orders, with the relaxed crystal held. 18 runs were made, in cells of up to 40 atoms. The k-meshes have 16 to 36 points.", "The remaining notes are on the crystal's structure and ground state.", "In our tests on UO₂, CeO₂ and CeF₃, the gap in r²SCAN+U was about 1 to 3 eV too narrow (against the measured gaps in Chen and Kaltsoyannis, J. Phys. Chem. C 126, 11426, 2022; Lukens et al., Chemical Science, 2023; and Itoh et al., Journal of Luminescence, 2009).", "r²SCAN+U can choose the wrong magnetic order, or give one to a crystal that really has none."], "caution": "Some of these results are doubtful; see the notes after them.", "values": {"curie_temperature_K": null}, "structure": {"cell": {"a": 10.505, "b": 6.074, "c": 6.136, "beta": 125.27}, "sites": [["Ba", "4i", 0.2485, 0, 0.7434], ["Ce", "2a", 0, 0, 0], ["Ta", "2d", 0, 0.5, 0.5], ["O", "4i", 0.2719, 0, 0.2062], ["O", "8j", 0.0356, 0.2683, 0.3088]], "relaxed_in": "r²SCAN+U (U = 1 eV on Ce)", "starting_structure": "a calculated one from the Materials Project"}, "ground_state": {"method": "r²SCAN+U", "program": "dft", "energy_above_hull_meV_per_atom": 0, "magnetic_order": "ferromagnetic", "kind_of_order_is_decided_in_this_method": false}, "notes_on_the_results": {"notes": ["Because of the f moments of Ce, none of the figures below is given as a value.", "They are fitted to E = −Σ J e·e over pairs of unit vectors, so a positive J favours parallel spins. There are 6 couplings, out to 8.6 Å, which take in those of longer bonds. The fit misses the energies by 0.00 meV per spin, where those energies span 0.06 meV per spin. The spins are Ce 1.0 μB, by the orders' net moments. Spin–orbit coupling is left out, and the functional describes the f moments of Ce badly, so what follows may be far from the truth. One of the orders lies 0.05 meV per spin below the calculated order.", "No coupling reaches 0.01 meV, so its spins are as good as free, and there are no values.", "The remaining notes are on the crystal's structure and ground state.", "The magnetic order is undecided, since the lowest states are too close to rank with confidence."]}, "run_times": {"this_property": ["r²SCAN+U single point, 6 runs (20 atoms, spin-polarised): from 30 s to 49 s (both of those: 32 k-points) on 4 vCPUs (AMD EPYC), summing to 4.0 min.", "r²SCAN+U single point, 12 runs (spin-polarised): from 17 s (20 atoms, 36 k-points) to 42 s (40 atoms, 18 k-points) on 16 vCPUs (AMD EPYC), summing to 5.6 min.", "Together these used 1.8 vCPU-hours."]}}